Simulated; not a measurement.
{"molecule": "SiMe2(OiPr)", "what": "The cross section and rate for the ionisation of isopropoxodimethylsilicon by electrons, with its polarisability, in the gas", "formula": "C5H13OSi", "ligands": {"Me": "methyl", "OiPr": "isopropoxo"}, "about": "Each species is calculated as one molecule in vacuum, in its lowest form found. Molecules are chosen to fill series, and some have never been made.", "series": ["The ions of MMe2(OiPr), in the gas", "The ions of Si(OiPr)X2, in the gas", "The ions of SiMe2X, in the gas"], "method": {"structure": "The lowest form found of the neutral, a doublet, from starts that the learned potential OrbMol-v2 proposed. It was relaxed in ωB97X-D3(BJ), in PySCF.", "cross_section": "The binary-encounter-Bethe (BEB) model of Kim and Rudd (Phys. Rev. A 50, 3954), a formula with no fitted constant, on the binding and kinetic energies of Hartree–Fock orbitals from PySCF 2.15.1. Those are in def2-TZVP. The level with the largest share (97%) of the orbital that ωB97X-D3(BJ)'s ion lacks is moved to ωB97M-V's vertical ionisation energy, as is any that lies above that, and the others keep Hartree–Fock's energies, which are often too deep. The rates depend strongly on those levels, so they're rougher than the peak. It's the total over all the ions that a collision gives, but leaves out excitation followed by autoionisation. Orbitals of like energies are listed together. Atoms beyond Ne have that basis uncontracted, and SBKJC core potentials, after Huo and Kim (Chem. Phys. Lett. 319, 576). Ionisation from those cores is left out.", "on_G₀W₀'s_levels": "The same sum, on ωB97X-D3(BJ)'s orbitals in that basis, with their binding energies from PySCF's G₀W₀ (density-fitted, by analytic continuation), and with no level moved. Each estimates a band of the photoelectron spectrum, without spin–orbit coupling, though beyond about 20 eV a real band often breaks up into satellites. Levels that DFT puts deeper than 40 eV only keep DFT's energies, and are marked so. A level's make-up is Löwdin's, in the free atoms' orbitals. Each spin has levels of its own, which only roughly stand for the ion's multiplets.", "dipole_and_polarisability": "ωB97M-V without its VV10 term, in PySCF, with all electrons in x2c-TZVPPall and diffuse functions. The polarisability is the electronic part alone, from the dipole in small static fields."}, "checks_against_measurements": ["On 13 measured peak cross sections of main-group molecules (etchants, CO2 and halides of Si, Ga, Ge and Sn), BEB on Hartree–Fock's levels is off by a mean of 1.54 Å² (20.6%), and it misses the limits that were set beforehand (20% in values, 50% in their differences, and 85% of those with the right sign). Its mean signed error is -9.8%, and its largest is 3.71 Å². Its differences between related molecules are 38% off, and 10 of the 11 that are clearly not zero have the right sign. On those 13, BEB on G₀W₀'s levels is off by 22.7%, and misses the limits too. On 7 more (alcohols, oxides of nitrogen and C2H2), which are too few to judge, the two are off by 12.5% and 20.6%, or 16.1% and 19.5% with a rough value for SiMe4.", "The rates, and the cross sections away from the peak, aren't checked.", "On 240 measured photoelectron bands up to 20 eV, of 50 small closed-shell molecules with no metal (matched in order), G₀W₀ is off by a mean of 0.24 eV (1.6%) and at most 1.0 eV, which passes the limit of 3% that was set beforehand. On 58 measured first bands of closed shells, many with heavy atoms, G₀W₀ is off by a mean of 0.15 eV (1.3%) and at most 0.5 eV, which passes the limit of 3% that was set beforehand. Radicals' aren't checked.", "On 16 measured polarisabilities (of hydrides, halides, three metallocenes and OsO4), ωB97M-V is off by a mean of 0.31 Å³ (3.6%), which passes the limit of 6% that was set beforehand, as do its trends. It had no case like this one, so this counts as unchecked."], "vertical_ionisation_energy_eV": {"ωB97M-V": 6.93, "PBE0-D3(BJ)": 7.09, "r²SCAN-D4": 7.09, "B2GP-PLYP-D3(BJ)": 7.02, "CCSD(T)": 7.08}, "Hartree–Fock_orbitals_[binding_eV,kinetic_eV,electrons]": [[8.2, 23.3, 1, "moved to the ionisation energy"], [11.3, 37.1, 1], [11.7, 38.5, 1], [12.0, 45.7, 1], [12.4, 39.9, 3], [13.8, 33.4, 3], [14.0, 34.5, 1], [14.4, 35.8, 2], [14.7, 27.1, 6], [15.2, 26.1, 4], [15.5, 26.2, 1], [16.1, 26.3, 1], [16.5, 36.1, 2], [16.8, 31.0, 2], [19.1, 34.5, 2], [21.7, 39.5, 2], [25.2, 34.1, 4], [25.8, 30.7, 2], [28.3, 39.4, 2], [36.5, 67.5, 2], [305.4, 435.9, 10], [558.8, 794.4, 2]], "BEB_cross_section_Å²": {"8 eV": 0.21, "10 eV": 0.59, "12 eV": 0.944, "15 eV": 2.15, "20 eV": 6.12, "30 eV": 12.1, "50 eV": 17.1, "70 eV": 18.2, "100 eV": 17.8, "200 eV": 14.1, "500 eV": 8.26, "1000 eV": 5.0}, "its_peak": {"eV": 75, "Å²": 18.3}, "BEB_rate_coefficient_for_Maxwellian_electrons_m³_per_s": {"kT = 2 eV": {"value": 7.2e-16, "with_the_methods'_highest_and_lowest_ionisation_energies": [6.6e-16, 7.2e-16]}, "kT = 3 eV": {"value": 4.2e-15, "with_the_methods'_highest_and_lowest_ionisation_energies": [3.9e-15, 4.2e-15]}, "kT = 5 eV": {"value": 2.4e-14, "with_the_methods'_highest_and_lowest_ionisation_energies": [2.3e-14, 2.4e-14]}, "kT = 10 eV": {"value": 1.2e-13, "with_the_methods'_highest_and_lowest_ionisation_energies": [1.2e-13, 1.2e-13]}}, "on_G₀W₀'s_levels": {"G₀W₀_levels_[binding_eV,kinetic_eV,electrons,make-up]": [[7.4, 25.1, 1, "52% Si 3p"], [10.4, 47.4, 1, "42% O 2p, 41% C 2p"], [10.6, 47.5, 1, "42% O 2p, 41% C 2p"], [10.9, 45.9, 1, "43% O 2p, 33% C 2p"], [11.3, 45.1, 1, "38% O 2p, 34% C 2p"], [11.4, 36.3, 2, "53% C 2p"], [13.0, 34.3, 4, "52% C 2p, 30% H 1s"], [13.3, 38.2, 2, "46% C 2p, 26% O 2p"], [13.9, 27.3, 6, "58% C 2p, 36% H 1s"], [14.3, 26.6, 3, "58% C 2p, 33% H 1s"], [14.5, 25.1, 2, "58% C 2p, 28% H 1s"], [14.9, 26.0, 1, "52% C 2p"], [15.1, 33.7, 2, "55% C 2p, 21% O 2p"], [15.6, 30.2, 2, "63% C 2p, 21% H 1s"], [17.4, 33.5, 2, "42% C 2p, 30% O 2p"], [19.5, 40.9, 2, "27% C 2s, 26% H 1s"], [22.3, 34.7, 3, "51% C 2s, 35% H 1s"], [22.5, 35.8, 1, "48% C 2s, 32% H 1s"], [22.7, 31.4, 2, "50% C 2s, 34% H 1s"], [24.7, 40.7, 2, "52% C 2s, 21% H 1s"], [30.7, 67.2, 2, "62% O 2s"], [279.5, 435.5, 10, "99% C 1s", "DFT's"], [522.5, 793.8, 2, "100% O 1s", "DFT's"]], "BEB_cross_section_Å²": {"8 eV": 0.0925, "10 eV": 0.413, "12 eV": 0.951, "15 eV": 2.74, "20 eV": 7.41, "30 eV": 14.1, "50 eV": 19.4, "70 eV": 20.4, "100 eV": 19.8, "200 eV": 15.5, "500 eV": 9.03, "1000 eV": 5.45}, "its_peak": {"eV": 72, "Å²": 20.4}, "BEB_rate_coefficient_for_Maxwellian_electrons_m³_per_s": {"kT = 2 eV": 6.5e-16, "kT = 3 eV": 4.4e-15, "kT = 5 eV": 2.7e-14, "kT = 10 eV": 1.4e-13}, "agreement": "Its first level, at 7.41 eV, is 7% above ωB97M-V's vertical ionisation energy. Its peak is 12% above that on Hartree–Fock's levels, and its rate at kT = 3 eV is 7% above theirs."}, "in_ωB97M-V": {"dipole_moment_D": 0.99, "mean_polarisability_Å³": 15.0}, "atoms_in_ωB97X-D3(BJ)_Å": "Si 0.000 0.000 0.000; C -1.868 -0.066 0.223; H -2.299 -0.868 -0.396; H -2.153 -0.257 1.269; H -2.318 0.893 -0.090; C 0.446 0.429 -1.766; H 1.537 0.477 -1.899; H 0.023 1.413 -2.029; H 0.044 -0.321 -2.465; C -0.469 2.502 2.611; C 0.443 1.312 2.339; C 1.797 1.438 3.024; O 0.656 1.203 0.930; H -1.438 2.373 2.105; H -0.653 2.617 3.691; H -0.003 3.426 2.234; H -0.053 0.392 2.706; H 1.678 1.515 4.117; H 2.423 0.561 2.800; H 2.319 2.337 2.662", "run_times": ["ωB97X-D3(BJ) relaxations of a neutral species, with its vibrations, and its single points in four functionals and with spin–orbit coupling, and its ions at that structure, its Hartree–Fock orbitals and its dipole in small fields, in PySCF (20 atoms): 1,083 s on 8 vCPUs (AMD EPYC).", "ωB97X-D3(BJ) single points of a neutral and its cation, with the neutral's Hartree–Fock orbitals and G0W0 levels, in PySCF (20 atoms): 196 s on 8 vCPUs (AMD EPYC)."]}